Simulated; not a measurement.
{"formula": "WPt2", "space_group": "Immm", "property": "relaxed structure and formation energy", "method": {"name": "r²SCAN", "program": "our DFT code", "known_error": "On alloys and other crystals with few anions or none in our tests, it missed measured formation enthalpies by 0.05 eV per atom and volumes by 1.5% on average."}, "notes": ["A learned potential took the relaxation's first steps, and DFT finished it. No distortion of lower symmetry was looked for, except any that an order of spins or orbitals brings, so the crystal may be unstable against one.", "The values with spin–orbit coupling rest on a further run, with no atom moved. All the others leave it out. In our tests on six compounds, our DFT code and VASP differed by 0.01 eV per atom on average in the coupling's effect on the formation energy.", "The hull is built from a list of measured and predicted phases of these elements, in the same method. Most of those were relaxed by a learned potential and then loosely by DFT, which in a few left the potential's cell as it was.", "In our tests the cohesive energies of 22 transition metals missed by 0.4 eV per atom on average, and a compound carries its elements' errors in proportion.", "The states at the Fermi level are averaged over about 0.1 eV.", "The formation energy is relative to bcc W and fcc Pt.", "Our list of phases has no other structure of this formula, so none was compared."], "values": {"formation_energy_eV_per_atom": -0.348, "energy_above_hull_meV_per_atom": 0, "cohesive_energy_eV_per_atom": 6.79, "band_gap_eV": 0.0, "states_at_fermi_level_per_eV_per_atom": 0.55, "unenhanced_sommerfeld_coefficient_mJ_per_K2_per_mol_of_atoms": 1.3, "density_g_per_cm3": 20.95, "volume_Å3_per_atom": 15.17, "magnetic_order": "none", "formation_energy_with_spin_orbit_eV_per_atom": -0.321, "band_gap_with_spin_orbit_eV": 0.0, "states_at_fermi_level_with_spin_orbit_per_eV_per_atom": 0.55, "dimensions_of_bonding": 3, "is_polar": false, "nearest_neighbours_Å": {"Pt–Pt": 2.71, "W–Pt": 2.77}, "neighbours": {"W": "10 Pt (8 at 2.77 and 2 at 2.80 Å) and 2 W at 2.77 Å [cuboctahedron]", "Pt": "7 Pt (1 at 2.71, 2 at 2.77 and 4 at 2.81 Å) and 5 W (4 at 2.77 and 1 at 2.80 Å) [cuboctahedron]"}, "lowest_mixture_of_other_formulas": [{"formula": "WPt3", "space_group": "Pmmn", "share_of_atoms": 0.667, "formation_energy_eV_per_atom": -0.288, "structure_is_from": "Alexandria"}, {"formula": "WPt", "space_group": "Pmma", "share_of_atoms": 0.333, "formation_energy_eV_per_atom": -0.243, "structure_is_by_analogy": true}], "energy_above_that_mixture_meV_per_atom": -75}, "structure": {"cell": {"a": 2.773, "b": 3.954, "c": 8.3}, "sites": [["W", "2a", 0, 0, 0], ["Pt", "4i", 0, 0, 0.3369]], "relaxed_in": "r²SCAN", "before_relaxation": {"source": "a calculated one from the Materials Project", "space_group": "Immm", "cell": {"a": 2.773, "b": 3.964, "c": 8.307}, "sites": [["W", "2a", 0, 0, 0], ["Pt", "4i", 0, 0, 0.3368]]}}, "notes_on_the_results": {"notes": ["The relaxed crystal is itself among the listed phases, one from the Materials Project, and the Materials Project or the COD lists a sample in its space group.", "No lower state came from starting with parallel or opposed spins."]}, "run_times": {"relaxation_and_ground_state": ["Our DFT code, r²SCAN single point, 12 runs: from 5 s (3 atoms, 1,024 k-points, light settings) to 48 s (6 atoms, 400 k-points, spin-polarised, light settings) on 4 vCPUs, summing to 4.5 min.", "Our DFT code, r²SCAN relaxation (3 atoms, 960 k-points, 5 steps): 32 s on 4 vCPUs (AMD EPYC).", "Our DFT code, r²SCAN relaxation (3 atoms, 4,608 k-points, 4 steps): 20 s on 16 vCPUs (Intel Xeon).", "Our DFT code, r²SCAN single point with band energies (3 atoms, 960 k-points, bands at 711 k-points): 20 s on 4 vCPUs (AMD EPYC).", "Our DFT code, r²SCAN single point with density of states (3 atoms, 3,087 k-points): 17 s on 4 vCPUs (AMD EPYC).", "Our DFT code, r²SCAN+SOC single point with density of states (3 atoms, 3,087 k-points): 43 s on 16 vCPUs (Intel Xeon).", "Together these used 39 vCPU-minutes."]}}